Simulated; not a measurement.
{"formula": "Sr3OS2", "space_group": "C2/c", "property": "orbital make-up of the electronic states", "method": {"name": "r²SCAN, with Löwdin's projections of the states", "program": "our DFT code", "known_error": "In our tests on 61 crystals, our DFT code and VASP agreed within 0.05 eV on a centre and 1 point on a share nine times in ten, but another choice of orbitals often changes a share by 10 to 60% of itself, and typically moves a centre by 0.1 eV, or by 0.3 for an early metal's d and 0.7 for a metal's p."}, "notes": ["Our DFT code projects the states on free atoms' orbitals, made orthogonal by Löwdin's method, and our own script averages over energy, so counts and shares are approximate.", "A shell's centre is the mean energy of the middle 80% of its filled states, over all its element's atoms, and its marks are the means around their 10% and 90% points. Its count includes its share of the bonds, so a formally empty shell has one too.", "What a shell has below the lowest energy that is counted, as in the 2s bands of N, O and F, is left out, so its count can be short.", "Energies are from the valence-band top, and states are counted down to −12 eV. A shell may have gaps between its marks, so its centre is a mean and needn't be a level. Weight in a distant band can pull a mark far out, and the centre too.", "The shares of the highest filled and the lowest empty state are means over any states that are degenerate with them. Those within 0.3 eV can differ, since a flatter band nearby can outweigh that state.", "The rest of the states lies in shells that aren't named, such as most elements' outer s, or in no orbital, as between the atoms. Most metals' empty p shells aren't projected on, so their neighbours' counts and shares take in part of that weight.", "The empty d shell of Sr is projected on for the shares, and not for the counts.", "The d shell of Sr is wide enough to take in part of the neighbours' states, so its weight in the filled states can be too high.", "The remaining notes are on the crystal's structure and ground state.", "The gap in r²SCAN is typically 20 to 30% too narrow, by our tests."], "structure": {"cell": {"a": 12.861, "b": 5.972, "c": 8.011, "beta": 108.15}, "sites": [["Sr", "4e", 0, 0.0467, 0.25], ["Sr", "8f", 0.1464, 0.4998, 0.5733], ["O", "4e", 0, 0.4586, 0.25], ["S", "8f", 0.1709, 0.0008, 0.0854]], "relaxed_in": "r²SCAN", "starting_structure": "a calculated one from the Alexandria database"}, "values": {"filled_shells": {"O 2p": {"electrons_per_atom": 5.4, "centre_eV": -1.1, "lower_mark_eV": -1.7, "upper_mark_eV": -0.8}, "S 3p": {"electrons_per_atom": 5.4, "centre_eV": -1.2, "lower_mark_eV": -2.1, "upper_mark_eV": -0.5}}, "shares_within_0.3_eV_of_the_valence_band_top_percent": {"S 3p": 86, "Sr 4d": 6, "O 2p": 6, "the rest": 2}, "shares_within_0.3_eV_of_the_conduction_band_bottom_percent": {"Sr 4d": 93, "O 2p": 2, "S 3p": 2, "the rest": 3}, "shares_of_the_highest_filled_state_percent": {"S 3p": 90, "O 2p": 6, "Sr 4d": 3, "the rest": 2}, "shares_of_the_lowest_empty_state_percent": {"Sr 4d": 96, "O 2p": 1, "the rest": 3}}, "ground_state": {"method": "r²SCAN", "program": "our DFT code", "energy_above_hull_meV_per_atom": 114, "magnetic_order": "none"}, "run_times": {"this_property": ["Our DFT code, r²SCAN single point with density of states, 2 runs (12 atoms, 100 k-points, 968-point k-mesh for the density of states): 49 to 50 s each on 16 vCPUs (Intel Xeon).", "Of these, the runs added for the analysis of the shells (methods run: r²SCAN) used 13 vCPU-minutes.", "Of these, the runs added for the analysis of the band edges (methods run: r²SCAN) used 13 vCPU-minutes.", "A calculation may also rest on runs that weren't added for it."]}}